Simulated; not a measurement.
{"formula": "BaSrRhO4", "space_group": "I4mm", "property": "band gap", "method": {"name": "HSE06, without phonons or spin–orbit coupling", "program": "dft", "known_error": "In our tests HSE06 and r²SCAN disagreed on which magnets are half-metals, as on Co₂MnSi and Co₂FeSi, and we have no test of one spin's gap against measurement."}, "notes": ["HSE06 exaggerates a metal's splitting of the spins, and can make a half-metal of one that really has no such gap, or no moments.", "The calculation keeps the crystal's symmetry, so it could miss a gap that needs orbitals or charges to order, or atoms to pair.", "Spin–orbit coupling, which is left out, can open a gap in a partly filled 4d or 5d shell.", "An atomic sphere holds only a third to three quarters of a 4d or 5d ion's spin.", "The remaining notes are on the crystal's structure and ground state.", "Without a U, r²SCAN can turn an insulating oxide or halide with moments into a metal.", "r²SCAN can give a metal moments that are too large, or that the real one lacks, and can choose the wrong order."], "caution": "The crystal's structure or ground state is in some doubt; see the notes after the results.", "structure": {"cell": {"a": 3.945, "c": 13.002}, "sites": [["Ba", "2a", 0, 0, 0], ["Sr", "2a", 0, 0, 0.2898], ["Rh", "2a", 0, 0, 0.6474], ["O", "2a", 0, 0, 0.4875], ["O", "2a", 0, 0, 0.8039], ["O", "4b", 0, 0.5, 0.1552]], "relaxed_in": "r²SCAN", "starting_structure": "a calculated one from the Alexandria database"}, "values": {"band_gap_eV": 0.0, "gap_of_one_spin_eV": 0.82, "sizes_of_the_largest_moments_within_atomic_spheres_μB": {"Rh": 0.52, "O": 0.17}}, "ground_state": {"method": "r²SCAN", "program": "dft", "energy_above_hull_meV_per_atom": 32, "band_gap_eV": 0.0, "magnetic_order": "ferromagnetic", "kind_of_order_is_decided_in_this_method": false}, "notes_on_the_results": {"notes": ["It is a half-metal in HSE06: the majority spin has a gap of 0.82 eV, with the Fermi level about 0.5 eV above the gap's lower edge.", "In r²SCAN it isn't a half-metal.", "The remaining notes are on the crystal's structure and ground state.", "The magnetic order is undecided, since the lowest states are too close to rank with confidence.", "The ground state leaves out spin–orbit coupling, which is strong on Rh, and can change or remove the moments, and with them the order and any gap."]}, "run_times": {"this_property": ["HSE06 single point with band energies, 2 runs (7 atoms, 147 k-points, bands at 7 k-points, spin-polarised): 25 to 82 s each on 16 vCPUs.", "PBEsol+U single point, 4 runs (7 atoms, 32 k-points, spin-polarised): 8 to 11 s each on 4 vCPUs (Intel Xeon), summing to 39 s.", "PBEsol+U search for the lowest filling of the orbitals (7 atoms, 32 k-points, spin-polarised, light settings): 15 s on 4 vCPUs (Intel Xeon).", "Together these used 32 vCPU-minutes."]}}